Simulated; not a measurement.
{"formula": "CuGe2As3", "space_group": "Cc", "property": "band gap", "method": {"name": "HSE06, without phonons or spin–orbit coupling, but for the values that name the coupling", "program": "dft", "known_error": "In our tests on 80 compounds of Cu or Ag, HSE06 missed the measured gap by 0.35 eV on average, and was usually too narrow."}, "notes": ["HSE06's band edges were sought on its k-mesh, at points where the ground state's bands lie at or near their edges, and where its own levels pointed to a narrower gap. So a place that symmetry doesn't fix is usually taken from those bands, and is only rough.", "The change that spin–orbit coupling makes to the gap is from HSE06 made self-consistent with it.", "Coordinates of k are in the reciprocal axes of the conventional cell."], "caution": "Some of these results are doubtful; see the notes after them.", "structure": {"cell": {"a": 6.841, "b": 11.891, "c": 6.861, "beta": 109.19}, "sites": [["Cu", "4a", 0, 0.0835, 0], ["Ge", "4a", 0.0003, 0.2486, 0.509], ["Ge", "4a", 0.0206, 0.4179, 0.0104], ["As", "4a", 0.3654, 0.0818, 0.128], ["As", "4a", 0.3848, 0.254, 0.6248], ["As", "4a", 0.3942, 0.4224, 0.1394]], "relaxed_in": "r²SCAN", "starting_structure": "a calculated one from the Alexandria database"}, "values": {"band_gap_eV": 0.09, "gap_type": "indirect, but nearly direct", "valence_top_at": "near k = (0.03, 0.03, 0)", "conduction_bottom_at": "near k = (0.35, 1, −0.35)", "least_direct_gap_eV": 0.11, "least_direct_gap_at": "Γ", "band_gap_with_spin_orbit_eV": 0.0}, "ground_state": {"method": "r²SCAN", "program": "dft", "energy_above_hull_meV_per_atom": 0, "band_gap_eV": 0.0, "magnetic_order": "none"}, "notes_on_the_results": {"notes": ["With the coupling, the bands touch or nearly do, so any gap is under 0.05 eV.", "The real crystal may still have a narrow gap."]}, "run_times": {"this_property": ["HSE06 single point with band energies, 4 runs (12 atoms, 4×4×4 k-mesh): from 51 s to 2.1 min (both of those: bands at 5 k-points) on 16 vCPUs, summing to 5.1 min.", "r²SCAN+SOC single point with band energies (12 atoms, 5×5×5 k-mesh, with a search for the band edges over many further k-points): 2.0 min on 16 vCPUs (AMD EPYC).", "HSE06 single point with band energies, 7 runs (12 atoms): from 94 s (3×3×3 k-mesh, bands at 5 k-points) to 2.5 min (36 k-points, bands at 5 k-points) on 16 vCPUs (AMD EPYC), summing to 14 min.", "HSE06+SOC single point with band energies (12 atoms, 36 k-points, bands at 2 k-points): 8.9 min on 32 vCPUs (AMD EPYC).", "Together these used 10 vCPU-hours."]}}